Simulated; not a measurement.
{"formula": "Ni5GeP2", "space_group": "Immm", "property": "Bader charges", "method": {"name": "r²SCAN, with Bader's analysis of the density", "program": "our DFT code", "known_error": "In our tests on over 100 crystals, our DFT code's and VASP's mean charges of an element differed by 0.01 e in the median, and by about 0.3 e at most, in perchlorates, where our DFT code's match a calculation with all the electrons."}, "notes": ["Sites are numbered by element in the order of the structure's list, and are given only where an element's atoms differ by 0.05 e or more.", "A Bader charge is not an oxidation state: in a salt it's usually smaller, and in an alloy it also counts how the atoms share the space.", "Our own script averages the atoms' charges, and gives any maximum of the density on a bond between two like atoms of a non-metal or metalloid to those atoms.", "Electrons between the atoms, as in an electride, count as an atom's unless the density has a maximum there."], "structure": {"cell": {"a": 3.474, "b": 5.047, "c": 10.778}, "sites": [["Ni", "2a", 0, 0, 0], ["Ni", "8l", 0, 0.2515, 0.3701], ["Ge", "2d", 0.5, 0, 0.5], ["P", "4i", 0, 0, 0.2052]], "relaxed_in": "r²SCAN", "starting_structure": "a calculated one from the Alexandria database"}, "values": {"mean_charges_e": {"Ni": 0.09, "Ge": 0.09, "P": -0.28}, "charges_of_unlike_sites_e": {"Ni1": 0.04, "Ni2": 0.11}, "mean_basin_volumes_Å3": {"Ni": 10.6, "Ge": 14.8, "P": 13.4}}, "ground_state": {"method": "r²SCAN", "program": "our DFT code", "energy_above_hull_meV_per_atom": 68, "magnetic_order": "none"}, "run_times": {"this_property": ["Our DFT code, r²SCAN single point with Bader charges (8 atoms, 960 k-points): 24 s on 4 vCPUs (AMD EPYC)."]}}